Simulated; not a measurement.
{"material": "amorphous In₅₇Zn₄₃ oxide", "nominal_atomic_percent": {"In": 24.95, "O": 56.24, "Zn": 18.82}, "how_its_cells_were_made": "The learned potential PET-MAD-S 1.6 cooled 6 melts of about 99 atoms (starting temperature 2900 to 3500 K) at 64 to 230 K/ps, with its pressure corrected to DFT's, to 45% of their starting temperature, and then to 300 K in a few ps. VASP, in r²SCAN+rVV10 without spin, then relaxed each glass's atoms and volume at 0 K. Springs kept the hot anions from pairing. So fast a quench leaves more disorder than a real glass has, and the composition may really crystallise or unmix.", "cell": "Number 1 of 6. One cell's values scatter about the glass's.", "atoms_in_the_cell": {"In": 24, "O": 54, "Zn": 18}, "structure": {"method": "A learned potential's quench, last relaxed in r²SCAN+rVV10 by our DFT code.", "cubic_cell_side_angstrom": 10.786, "positions_angstrom": {"In": [[7.09, 7.96, 5.16], [9.07, 4.67, 1.8], [2.85, 10.54, 8.3], [4.72, 2.86, 5.9], [8.23, 1.18, 7.23], [6.15, 3.61, 10.51], [1.6, 6.73, 2.32], [1.22, 7.02, 7.91], [10.74, 9.97, 6.93], [8.75, 9.96, 10.03], [1.32, 9.72, 3.52], [1.82, 4.93, 5.41], [3.52, 7.46, 10.73], [4.54, 5.98, 7.68], [5.81, 8.84, 8.31], [8.99, 2.82, 4.56], [9.23, 8.5, 2.09], [3.7, 1.56, 3.23], [6.98, 4.11, 7.57], [8.35, 6.91, 7.95], [6.18, 4.9, 3.92], [6.58, 6.73, 0.15], [5.53, 10.39, 0.63], [9.06, 1.27, 1.61]], "O": [[9.23, 10.45, 8.16], [1.22, 9.01, 8.51], [0.19, 5.39, 0.98], [8.46, 6.66, 1.19], [6.49, 10.68, 7.46], [5.63, 9.38, 4.67], [1.91, 4.95, 3.4], [4.11, 1.48, 7.63], [5.27, 8.23, 1.11], [5.02, 1.79, 10.73], [1.9, 3.13, 9.7], [10.12, 2.89, 2.59], [7.31, 5.25, 9.46], [10.75, 7.61, 3.27], [8.12, 3.16, 0.67], [9.74, 0.75, 5.67], [2.99, 5.75, 1.06], [0.31, 6.02, 6.3], [7.55, 8.26, 9.5], [8.43, 5.25, 6.71], [2.95, 6.5, 6.44], [9.89, 2.8, 8.17], [7.61, 10.49, 0.88], [5.0, 1.18, 4.84], [2.88, 8.24, 3.61], [6.31, 7.27, 7.03], [9.86, 1.06, 10.49], [7.16, 2.34, 8.86], [5.97, 6.88, 3.78], [7.95, 1.24, 3.42], [3.89, 9.23, 7.02], [7.39, 2.62, 6.02], [5.76, 4.98, 1.25], [10.19, 6.43, 8.82], [10.33, 10.39, 2.6], [10.12, 8.7, 0.19], [2.01, 8.41, 0.98], [4.64, 10.07, 9.57], [2.75, 2.73, 1.77], [8.17, 4.55, 3.66], [5.53, 4.74, 6.06], [5.03, 7.13, 9.38], [8.07, 9.07, 3.65], [1.93, 0.88, 4.13], [4.6, 3.56, 3.66], [2.5, 6.15, 9.24], [8.96, 8.18, 6.27], [4.77, 10.76, 2.45], [1.24, 0.83, 7.4], [0.07, 3.41, 5.38], [2.7, 3.32, 6.32], [4.89, 4.1, 8.62], [1.01, 8.92, 5.51], [1.96, 0.41, 10.12]], "Zn": [[5.56, 1.13, 8.85], [0.55, 1.68, 9.13], [1.13, 3.36, 2.6], [5.01, 10.55, 6.11], [10.36, 7.43, 5.15], [1.72, 4.87, 10.51], [3.94, 4.45, 2.04], [10.02, 6.73, 10.65], [9.11, 10.54, 4.22], [8.94, 2.77, 9.78], [3.01, 8.26, 5.57], [6.37, 0.14, 3.68], [3.02, 1.87, 0.05], [1.04, 9.56, 10.56], [3.16, 3.14, 8.27], [4.83, 8.37, 3.08], [1.18, 1.83, 5.74], [10.1, 4.37, 7.02]]}}, "density": {"method": "The volume that VASP's r²SCAN+rVV10 gave after the learned potential's quench.", "known_error": "It was 4% from the measured density (root mean square) in 45 oxide glasses and dense films.", "g_per_cm3": 6.35}, "thermal_conductivity": {"method": "Calculated by the harmonic theory of Allen and Feldman, in r²SCAN+rVV10 without spin, by our plane-wave PAW DFT code. That relaxed the cell's atoms again at its volume, to 0.003 eV/Å, and found its force constants by perturbation theory, at 500 eV and Γ. They were interpolated to 4×4×4 wavevectors, with the long-ranged forces of the Born charges. A mode's diffusivity sums its couplings to the others by the heat flux, and we gave that sum's delta function a Gaussian's standard deviation of 0.98 meV, which is four spacings of the lower half of the modes. The modes have Bose–Einstein statistics, and the structure is frozen at every temperature. Anharmonicity, the long free paths of sound waves, any electrons' heat and a film's interfaces are left out.", "known_error": "It usually reads low, and it failed its check on films. For about 55 bulk oxide glasses at room temperature, it gave a median 0.8 of the measured value, and 0.65 to 1.1 for eight in ten. About a quarter of those were measured as diffusivities, which we multiplied by our own heat capacities. For 19 oxide and nitride films the median was 0.8 too, but that range was 0.5 to 1.6, and it predicted the changes between one laboratory's films no better than assuming none. In–Zn and In–Ga–Zn oxides read 0.45 to 0.75, and no oxide of Hf or Zr could be checked. Other temperatures are nearly unchecked, and the cold values can be much lower still, as Si₃N₄'s was at 100 K.", "cautions": ["Some of these results are doubtful; see the notes after them."], "at_300_k_w_per_m_k": 0.77, "along_x_y_and_z_at_300_k_w_per_m_k": [0.734, 0.757, 0.82], "by_temperature_w_per_m_k": {"100 K": 0.459, "150 K": 0.587, "200 K": 0.674, "250 K": 0.731, "300 K": 0.77, "400 K": 0.816, "500 K": 0.841, "600 K": 0.855}, "notes_on_the_results": {"cautions": ["In this cell, some interpolated modes away from Γ are imaginary, and are left out."]}}, "dielectric_response": {"method": "Perturbation theory in r²SCAN+rVV10 by our DFT code, on a shifted 2×2×2 mesh, with the ions' part from the harmonic modes at Γ. One soft mode can dominate that part in a cell.", "known_error": "These weren't themselves checked against measurements. In 356 oxide cells both constants were a median 2% above those of a method in VASP, whose static constant erred by about 25% against measured oxides. That one was 1.6 to 1.8 times too high for five of nine films with much La or Zr, and only 0.4 to 0.6 of the four highest measured constants, those of Nb₂O₅, SrTa₂O₆, LaLuO₃ and a bismuth borate.", "electronic_dielectric_constant": 4.47, "static_dielectric_constant": 17.3, "mean_born_charges_e": {"In": 3.19, "O": -2.12, "Zn": 2.11}}, "notes_on_the_results": {"remarks": ["1 of the 6 melts showed Bragg peaks at first, and ended amorphous only when cooled again, faster."]}, "run_times": ["r²SCAN+rVV10 relaxation, perturbation theory with a field and Allen–Feldman sums in our DFT code (96 atoms): 686 s on 16 vCPUs (AMD EPYC)."]}